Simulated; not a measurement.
{"formula": "Zr2NiRuSb2", "space_group": "I-42d", "property": "Mössbauer parameters", "of": {"nucleus": "99Ru"}, "method": {"name": "r²SCAN", "program": "dft", "known_error": "In our tests its isomer shifts missed 11 measured ones by 0.06 mm/s on average, of a range of 1.9."}, "notes": ["The parameters are for atoms at rest. Velocities are for the γ ray of 89.4 keV. The coupling is eQVzz, for the excited level's tabulated quadrupole moment Q of +231 mb (Stone, IAEA, INDC(NDS)-0833, 2021).", "The isomer shift is against Ru metal, from the density at the nucleus by a straight line that is fitted to the measured shifts of 11 sites. Four of those are complex ions, which we calculated in salts of our own choice. We haven't compared this nucleus's calculated couplings with measured ones.", "Spin–orbit coupling is left out, which can move the gradients at and beside Sb. In our tests it moved some heavy elements' by next to nothing, and Bi's in Bi₂Se₃ by over half."], "caution": "The crystal's structure or ground state is in some doubt; see the notes after the results.", "structure": {"cell": {"a": 6.215, "c": 12.415}, "sites": [["Zr", "8d", 0.2473, 0.25, 0.125], ["Ni", "4a", 0, 0, 0], ["Ru", "4b", 0, 0, 0.5], ["Sb", "8d", 0.7535, 0.25, 0.125]], "relaxed_in": "r²SCAN", "starting_structure": "a calculated one from the Open Quantum Materials Database"}, "values": {"sites": {"Ru": {"isomer_shift_mm_per_s": -0.32, "quadrupole_coupling_mm_per_s": 0.05, "Vzz_1e21_V_per_m2": 0.59, "asymmetry": 0, "Vzz_axis": "along c"}}}, "ground_state": {"method": "r²SCAN", "program": "dft", "energy_above_hull_meV_per_atom": 0, "magnetic_order": "none"}, "notes_on_the_results": {"notes": ["By Löwdin's projections, Ru's d orbitals hold 7.61 electrons, and dxy + dx²−y² − (dxz + dyz)/2 − dz² is +0.01, with z along the axis of Vzz. These counts move charge from anions to cations, so they compare only between sites with like neighbours, and to about 0.03 electron. A positive imbalance makes Vzz more positive, but uneven p orbitals, which aren't counted, often outweigh it.", "The remaining notes are on the crystal's structure and ground state.", "Without spin–orbit coupling, a narrow gap in r²SCAN of a compound of Sb, Te, Hg or Tl can be too wide as well as too narrow."]}, "run_times": {"this_property": ["r²SCAN single point with electric field gradients (12 atoms, 144 k-points): 17 s on 4 vCPUs (AMD EPYC).", "r²SCAN single point (12 atoms, 144 k-points): 27 s on 4 vCPUs (AMD EPYC).", "Together these used 2.9 vCPU-minutes."]}}